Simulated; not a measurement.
{"formula": "Nb5Pt3O", "space_group": "P6_3/mcm", "property": "relaxed structure and formation energy", "method": {"name": "r²SCAN", "program": "dft", "known_error": "On alloys and other crystals with few anions or none in our tests, it missed measured formation enthalpies by 0.05 eV per atom and volumes by 1.5% on average. Its competing phases and elements may have used one too. Put on one zero, their energies agreed within 0.13 meV per atom in nine of ten, but about one magnetic run in fifty ended in another state."}, "notes": ["A learned potential took the relaxation's first steps, and DFT finished it. No distortion of lower symmetry was looked for, except any that an order of spins or orbitals brings, so the crystal may be unstable against one.", "The values with spin–orbit coupling rest on a further run, with no atom moved. All the others leave it out.", "The hull is built from a list of measured and predicted phases of these elements, in the same method. Most of those were relaxed by a learned potential and then loosely by DFT, which in a few left the potential's cell as it was.", "In our tests the cohesive energies of 22 transition metals missed by 0.4 eV per atom on average, and a compound carries its elements' errors in proportion.", "The states at the Fermi level are averaged over about 0.1 eV.", "A label such as Nb1 counts that element's sites, in the structure's order.", "The formation energy is relative to bcc Nb, fcc Pt and O₂ molecules.", "Our list of phases has no other structure of this formula, so none was compared."], "values": {"formation_energy_eV_per_atom": -0.963, "energy_above_hull_meV_per_atom": 26, "cohesive_energy_eV_per_atom": 6.75, "band_gap_eV": 0.0, "states_at_fermi_level_per_eV_per_atom": 0.74, "unenhanced_sommerfeld_coefficient_mJ_per_K2_per_mol_of_atoms": 1.73, "density_g_per_cm3": 12.69, "volume_Å3_per_atom": 15.49, "magnetic_order": "none", "formation_energy_with_spin_orbit_eV_per_atom": -0.967, "band_gap_with_spin_orbit_eV": 0.0, "states_at_fermi_level_with_spin_orbit_per_eV_per_atom": 0.68, "dimensions_of_bonding": 3, "is_polar": false, "nearest_neighbours_Å": {"Nb–O": 2.27, "Nb–Nb": 2.52, "Nb–Pt": 2.74}, "neighbours": {"Nb1": "8 Nb (2 at 2.52 and 6 at 3.37 Å) and 6 Pt at 2.74 Å", "Nb2": "2 O at 2.27 Å (67° apart), 5 Pt (2 at 2.81, 2 at 2.85 and 1 at 2.87 Å) and 10 Nb (4 at 3.15, 2 at 3.28 and 4 at 3.37 Å)", "Pt": "9 Nb at 2.74 to 2.87 Å and 2 Pt at 2.95 Å", "O": "6 Nb at 2.27 Å [ONb₆ octahedron]"}, "lowest_mixture_of_other_formulas": [{"formula": "NbPt", "space_group": "P4/mmm", "share_of_atoms": 0.556, "formation_energy_eV_per_atom": -0.71, "structure_is_by_analogy": true}, {"formula": "NbO", "space_group": "Pm-3m", "share_of_atoms": 0.222, "formation_energy_eV_per_atom": -2.218, "structure_is_from": "the Materials Project"}, {"formula": "Nb3Pt", "space_group": "Pm-3n", "share_of_atoms": 0.222, "formation_energy_eV_per_atom": -0.457, "structure_is_from": "the Materials Project"}], "energy_above_that_mixture_meV_per_atom": 26}, "structure": {"cell": {"a": 7.997, "c": 5.035}, "sites": [["Nb", "4d", "1/3", "2/3", 0], ["Nb", "6g", 0.237, 0, 0.25], ["Pt", "6g", 0.5957, 0, 0.25], ["O", "2b", 0, 0, 0]], "relaxed_in": "r²SCAN", "before_relaxation": {"source": "a calculated one from the Materials Project", "space_group": "P6_3/mcm", "cell": {"a": 8.06, "c": 5.078}, "sites": [["Nb", "4d", "1/3", "2/3", 0], ["Nb", "6g", 0.2375, 0, 0.25], ["Pt", "6g", 0.5958, 0, 0.25], ["O", "2b", 0, 0, 0]]}}, "measured": ["The measured superconducting critical temperature is 3.8 K (quoted by Kitagawa and Hamamoto, International Conference on Strongly Correlated Electron Systems, 2020)."], "notes_on_the_results": {"notes": ["The relaxed crystal is itself among the listed phases, one from the Materials Project, and the Materials Project or the COD lists a sample in its space group.", "No lower state came from starting with parallel or opposed spins."]}, "run_times": {"relaxation_and_ground_state": ["r²SCAN single point, 11 runs (18 atoms): from 12 s (175 k-points, light settings) to 36 s (175 k-points, spin-polarised, light settings) on 4 vCPUs (AMD EPYC), summing to 4.0 min.", "r²SCAN single point, 8 runs: from 10 s (18 atoms, 490 k-points) to 39 s (36 atoms, 126 k-points, spin-polarised, light settings) on 16 vCPUs (AMD EPYC), summing to 2.6 min.", "r²SCAN relaxation, 2 runs (18 atoms, 5 steps): 12 s (200 k-points) and 14 s (490 k-points) on 16 vCPUs (AMD EPYC).", "r²SCAN single point with band energies (18 atoms, 200 k-points, bands at 104 k-points): 15 s on 16 vCPUs (AMD EPYC).", "r²SCAN single point with density of states (18 atoms, 96 k-points, 768-point k-mesh for the density of states): 11 s on 16 vCPUs (AMD EPYC).", "r²SCAN+SOC single point with density of states (18 atoms, 96 k-points, 768-point k-mesh for the density of states): 40 s on 16 vCPUs (AMD EPYC).", "Together these used 83 vCPU-minutes."]}}